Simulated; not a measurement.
{"film": "amorphous Zn₂SiO₄", "guest": "Ag", "charge": "+1", "method": "Plane-wave PAW DFT in our DFT code, at Γ, in fixed periodic cells with one added atom of the guest. Many starts were proposed by a learned potential, and r²SCAN found every structure here, with a cutoff of 330 eV, coarse grids and a held total spin. Energies are single points at those structures, with a free spin and the program's search for lower electronic states, in r²SCAN, r²SCAN+rVV10 and PBEsol at 570 eV, and in HSE06 and DD-PBE0 at 510 eV. (The cutoffs are smooth, and the program's warnings quote their upper ends, 10% higher.) Another method may prefer another site, spin or path than r²SCAN's. DD-PBE0 is PBE0 with 1/ε∞ of exact exchange, here 0.32. A full shell with a wide gap was tested for a magnetic state only in r²SCAN. There is no spin–orbit coupling, and no thermal or zero-point term. A cell's highest filled and lowest empty Kohn–Sham levels are given where they lie at the guest, shifted for its images, which can put them outside the gap.", "cells": "The film is modelled by 5 periodic cells, with no surface, which were chosen from 8 for a low energy and a wide gap. They were quenched from the melt, with springs to keep hot anions from pairing: 5 by the learned potential NEP89, under 1 GPa, at a median of about 8 K/ps. The learned potential PET-MAD-S 1.6 then annealed each briefly and kept whichever of 320 or more local disturbances lowered it, and r²SCAN+rVV10 relaxed it to zero stress. This record uses 2 of them.", "check_against_measurements": "This film and charge haven't been checked. In the method's main check, which it missed, singly charged ions' barriers in SiO₂ and As₂Se₃ were about a quarter too low. Six looser comparisons were from 56% too low to 31% too high, and four disputed or doubtful measurements were missed by factors of 2 to 9.", "known_errors": "Cells' barriers scatter by a median 21% of their mean. A missed chain leaves a barrier too high, and a missed site too low. Searched twice as hard from another seed, 11 barriers under 2.8 eV moved by a mean of 7% (37% at worst). Higher ones are usually too high: 11 moved by a mean of 12% (39% at worst), mostly downwards. The RPA, at r²SCAN's structures, differed from 113 full shells' barriers by a mean of 4%, and VASP's r²SCAN from 14 barriers by 1%. In cells four times as large, 9 barriers at charge +1 moved by a mean of 1.4%, and 3 other saddles weren't found again. Real films have rarer and deeper traps, and other defects, than a few small cells do.", "film_alone": {"atoms_in_a_cell": {"O": 64, "Si": 16, "Zn": 32}, "density_g_per_cm3": 4.56, "r²SCAN_permittivity_at_Γ_as_a_median_of_three_cells": {"static": 9.92, "optical": 3.15}, "gap_at_Γ_eV": {"r²SCAN": 2.85, "r²SCAN+rVV10": 2.79, "PBEsol": 2.27, "HSE06": 4.15, "DD-PBE0": 5.62}}, "definitions": "A cell's barrier is the highest top on the lowest chain of hops found that takes the guest from its lowest site to a site at least 10 Å away, and counts from the lowest site. The search, in r²SCAN, pulled the guest from the low sites in many directions, ran elastic bands between some of them, converged the saddles that mattered, and relaxed to both sides of each. The other methods were run only at the first site and r²SCAN's one or two highest tops, so they can miss their own highest. It's that atom's own barrier, with no field and no other defect. The charge is the whole cell's, and the barrier has no correction for its images. The film's strain energy is that of its atoms as they stand, with the guest taken away, over the untouched film. Its lasting change compares the last site with the first, each emptied and relaxed. Two of the film's atoms count as bonded up to 0.33 Å over their covalent radii's sum, unless both are Si, Ge, B or P and they share two or more N, O or C neighbours. A bond is listed as broken or made only if their distance also changes by over 0.5 Å, and a metal's contacts with metals, Si or Ge aren't listed.", "this_charge's_mean_energy_over_the_stablest_at_mid-gap_eV": {"r²SCAN": 0.0, "HSE06": 0.0}, "mean_barrier_eV": {"r²SCAN": 1.75, "r²SCAN+rVV10": 1.73, "PBEsol": 1.62, "HSE06": 1.88, "DD-PBE0": 1.92}, "methods_spread_percent_of_r²SCAN's": 17, "methods_agree_on_the_cells'_order": true, "rates": {"about": "log₁₀ of the rate a second of such a move, from each method's mean barrier, with an assumed prefactor of 10¹³ a second, no field, and the film and the charge unchanged. An error of 0.2 eV is 1.5 powers of ten at 400 °C.", "100 °C": {"r²SCAN": -10.6, "r²SCAN+rVV10": -10.4, "PBEsol": -8.9, "HSE06": -12.4, "DD-PBE0": -12.9, "r²SCAN's_slowest_and_fastest_cells": [-14.3, -7.1]}, "400 °C": {"r²SCAN": -0.1, "r²SCAN+rVV10": 0.0, "PBEsol": 0.9, "HSE06": -1.1, "DD-PBE0": -1.4, "r²SCAN's_slowest_and_fastest_cells": [-2.1, 1.9]}}, "by_cell": {"cell 1": {"search": "6 paths that a learned potential proposed, 191 pulls and 6 bands met 96 sites and 29 converged saddles, in 7,633 force calls, of which the last 3,580 gained little or nothing.", "barrier_eV": {"r²SCAN": 2.02, "r²SCAN+rVV10": 1.98, "PBEsol": 1.95, "HSE06": 2.23, "DD-PBE0": 2.33, "RPA on r²SCAN's orbitals, at Γ only, with a screening cutoff of 400 eV": 2.25}, "r²SCAN": {"lowest_site": {"film's_bonds_changed": {"broken": {"Zn–O": 9}, "made": {"Zn–O": 7}}, "neighbours_Å": "O 2.29, O 2.43, O 2.45, O 2.57", "guest's_Bader_charge_e": 0.71, "cell's_moment_μB": 0, "highest_filled_level": {"over_the_film's_valence_edge_eV": 0.09, "share_on_the_guest": 0.58}, "film's_strain_energy_eV": 0.7, "atoms_within_3.6_Å_of_the_guest_xyz": "O 1.34 1.31 -1.30; O -0.18 -1.41 1.97; O -1.14 0.05 -2.17; O -2.24 0.16 1.24; O 2.50 -1.09 0.59; O 0.66 -2.75 -0.25; Si -2.07 1.76 1.43; Si 2.16 -2.15 -0.58; O -0.78 1.85 2.39; O -1.86 2.57 0.04; Zn 1.79 -1.28 2.38; Si -1.85 -1.39 -2.41; Zn -1.20 -0.12 3.14; O 2.23 -1.54 -2.06; Zn -2.04 1.91 -1.98; Zn 2.56 0.33 -2.46"}, "highest_top": {"distance_from_the_lowest_site_Å": 8.7, "film's_bonds_changed_since_then": {"broken": {"Zn–O": 9}, "made": {"Zn–O": 5}}, "neighbours_Å": "O 2.45, O 2.48, O 2.49, O 2.52, O 2.63, O 2.66, Zn 2.67, Zn 2.70, Zn 2.74", "guest's_Bader_charge_e": 0.68, "cell's_moment_μB": 0, "film's_strain_energy_eV": 1.66, "atoms_within_3.6_Å_of_the_guest_xyz": "O 2.34 -0.70 -0.19; O 0.59 1.09 2.15; O -1.25 -1.95 -0.92; O 1.61 1.79 -0.74; O -0.29 0.65 -2.53; O -2.38 -0.38 1.13; Zn -2.18 1.44 0.57; Zn 1.57 0.35 -2.16; Zn -1.19 -2.23 1.05; O -0.88 2.75 0.02; O 0.99 -2.81 0.39; Zn 0.46 -2.65 -1.62; O -0.47 -1.49 2.74; Si 0.69 3.06 -0.39; Zn 3.00 1.00 0.39; Zn -1.00 0.30 3.10; Si 2.46 -2.09 0.61"}, "hops": [{"top_eV": 1.94, "neighbours_at_the_top_Å": "O 2.16, O 2.27, O 2.64", "next_site_eV": 0.44, "neighbours_there_Å": "O 2.17, O 2.25, O 2.56, Zn 3.06", "guest_moves_Å": 1.5, "film's_largest_move_Å": 3.0, "lesser_sites_passed": 1}, {"top_eV": 0.78, "neighbours_at_the_top_Å": "O 2.12, O 2.19, O 2.63, Zn 2.92", "next_site_eV": 0.29, "neighbours_there_Å": "O 2.13, O 2.19, O 2.61, Zn 2.82", "guest_moves_Å": 0.1, "film's_largest_move_Å": 1.6}, {"top_eV": 1.98, "neighbours_at_the_top_Å": "O 2.19, O 2.27, O 2.41, O 2.44, O 2.53, Zn 2.55", "next_site_eV": 1.35, "neighbours_there_Å": "O 2.01, O 2.08, O 2.68, Zn 2.80", "guest_moves_Å": 4.7, "film's_largest_move_Å": 1.8, "lesser_sites_passed": 3}, {"top_eV": 1.84, "neighbours_at_the_top_Å": "O 2.12, O 2.28, O 2.41, O 2.49, O 2.57, Zn 2.71, Zn 2.77", "next_site_eV": 0.94, "neighbours_there_Å": "O 2.29, O 2.33, O 2.62, O 2.65, O 2.70, Zn 2.79, Zn 2.90, Zn 2.92, Zn 3.13", "guest_moves_Å": 4.0, "film's_largest_move_Å": 1.6, "lesser_sites_passed": 5}, {"top_eV": 2.02, "neighbours_at_the_top_Å": "O 2.45, O 2.48, O 2.49, O 2.52, O 2.63, O 2.66, Zn 2.67, Zn 2.70, Zn 2.74", "next_site_eV": 1.35, "neighbours_there_Å": "O 2.34, O 2.40, O 2.54, O 2.60, O 2.60, Zn 2.84, Zn 2.87", "guest_moves_Å": 2.6, "film's_largest_move_Å": 2.1}], "film's_bonds_changed_at_the_end": {"broken": {"Zn–O": 12}, "made": {"Zn–O": 9}}, "lasting_change_in_the_film_eV": -0.14}}, "cell 2": {"search": "461 pulls and 24 bands met 94 sites and 34 converged saddles, in 12,705 force calls, of which the last 3,761 gained little or nothing.", "barrier_eV": {"r²SCAN": 1.49, "r²SCAN+rVV10": 1.48, "PBEsol": 1.28, "HSE06": 1.54, "DD-PBE0": 1.51}, "r²SCAN": {"lowest_site": {"film's_bonds_changed": {"broken": {"Zn–O": 8}, "made": {"Zn–O": 6}}, "neighbours_Å": "O 2.06, O 2.20, Zn 3.21", "guest's_Bader_charge_e": 0.64, "cell's_moment_μB": 0, "film's_strain_energy_eV": 0.43, "atoms_within_3.6_Å_of_the_guest_xyz": "O 0.08 -1.69 -1.18; O 0.30 2.08 0.66; Zn 1.11 2.41 -1.14; O 0.01 0.76 2.89; Si 0.99 1.82 2.17; O 1.25 -2.30 1.76; Zn -1.62 2.64 0.65; O -2.56 1.20 1.43; Zn -1.75 -0.01 2.69; O -1.42 -1.96 2.22; O 2.40 1.04 2.01; O 1.00 1.39 -2.82; O -3.24 -0.31 -0.65; Si -0.98 -2.88 -1.35; Zn 2.72 -0.95 1.97; Zn 1.37 -1.85 -2.67"}, "highest_top": {"distance_from_the_lowest_site_Å": 7.2, "film's_bonds_changed_since_then": {"broken": {"Zn–O": 7}, "made": {"Zn–O": 8}}, "neighbours_Å": "O 2.20, O 2.32, O 2.34, O 2.60, Zn 2.76", "guest's_Bader_charge_e": 0.61, "cell's_moment_μB": 0, "highest_filled_level": {"over_the_film's_valence_edge_eV": -0.07, "share_on_the_guest": 0.36}, "film's_strain_energy_eV": 1.27, "atoms_within_3.6_Å_of_the_guest_xyz": "O -0.16 1.98 -0.96; O 1.78 -1.18 0.90; O -0.19 0.56 2.27; O -1.23 -0.14 -2.28; Si 1.67 -2.12 -0.41; Si -0.36 1.30 -2.38; Zn -1.64 1.62 1.51; Zn 0.35 -1.30 2.44; O 0.22 -2.82 -0.38; O 1.76 -1.37 -1.83; O -2.82 0.20 0.75; Zn -2.86 -0.14 -1.07; O 2.53 1.74 0.66; Zn 1.34 1.83 2.19; Zn 2.62 0.36 -2.28; O 0.99 1.13 -3.25"}, "hops": [{"top_eV": 0.26, "neighbours_at_the_top_Å": "O 2.09, O 2.22, Zn 3.06", "next_site_eV": 0.1, "neighbours_there_Å": "O 2.20, O 2.40, O 2.60, O 2.64, Zn 2.86", "guest_moves_Å": 0.7, "film's_largest_move_Å": 1.3, "lesser_sites_passed": 1}, {"top_eV": 1.1, "neighbours_at_the_top_Å": "O 2.14, O 2.36, O 2.50, O 2.68", "next_site_eV": 0.27, "neighbours_there_Å": "O 2.15, O 2.35, O 2.52, O 2.63", "guest_moves_Å": 0.2, "film's_largest_move_Å": 2.3, "lesser_sites_passed": 2}, {"top_eV": 1.48, "neighbours_at_the_top_Å": "O 2.23, O 2.26, O 2.35, O 2.35, Zn 2.57, Zn 2.69", "next_site_eV": 1.18, "neighbours_there_Å": "O 2.12, O 2.17, O 2.31, O 2.59, Zn 2.72, Zn 2.77", "guest_moves_Å": 5.1, "film's_largest_move_Å": 0.5, "lesser_sites_passed": 1}, {"top_eV": 1.49, "neighbours_at_the_top_Å": "O 2.20, O 2.32, O 2.34, O 2.60, Zn 2.76", "next_site_eV": 0.81, "neighbours_there_Å": "O 2.19, O 2.34, O 2.35, O 2.49, O 2.66, Zn 2.73", "guest_moves_Å": 3.8, "film's_largest_move_Å": 0.8, "lesser_sites_passed": 1}, {"top_eV": 0.96, "neighbours_at_the_top_Å": "O 2.20, O 2.20, O 2.21", "next_site_eV": 0.73, "neighbours_there_Å": "O 2.18, O 2.32, O 2.38, O 2.52, Zn 2.65, Zn 2.84", "guest_moves_Å": 2.2, "film's_largest_move_Å": 1.0}], "film's_bonds_changed_at_the_end": {"broken": {"Zn–O": 8}, "made": {"Zn–O": 10}}, "lasting_change_in_the_film_eV": 0.07}}}, "run_times": ["further relaxations at one charge, in r²SCAN at the searches' cutoff, in our DFT code, 2 runs (113 atoms): 66 to 67 s each on one H100.", "a stretch of the search for hops, in r²SCAN at the searches' cutoff, in our DFT code, 3 runs (113 atoms): 325 to 1,402 s each on one H100.", "searches for saddles and their ends with a learned potential, and not DFT, 2 runs (113 atoms): 486 to 578 s each on one shared H100.", "saddles from proposed paths, in r²SCAN at the searches' cutoff, in our DFT code (113 atoms): 96 s on one H100.", "single points in r²SCAN, with the search for lower states, in our DFT code, 8 runs (112 to 113 atoms): 49 to 398 s each on 8 vCPUs (AMD EPYC 9755).", "single points in r²SCAN, then r²SCAN+rVV10, then PBEsol, with the search for lower states, in our DFT code, 6 runs (113 atoms): 100 to 150 s each on 8 vCPUs (AMD EPYC 9755).", "single points in HSE06, then DD-PBE0, with the search for lower states, in our DFT code, 6 runs (113 atoms): 15 to 19 s each on one H100.", "relaxations of the film with the guest taken out, in r²SCAN at the searches' cutoff, in our DFT code, 2 runs (112 atoms): 285 to 349 s each on 4 vCPUs (AMD EPYC 9755).", "single point with r²SCAN, then the RPA, in our DFT code, 3 runs (113 atoms): 35 to 36 s each on one H100."]}